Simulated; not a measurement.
{"series": "A molecule breaks one of a surface atom's bonds (the etchant: HF; the proton's relay: H₂O; the surface: Si₀.₅Ge₀.₅(100)-(2×1), with one H on each dimer atom; the site: 2; the atom's end groups at first: F; the kind of bond: one to the solid; the earlier steps' gas: HF)", "what_changes": "the number of earlier steps on that atom, and where an atom has unlike bonds the one that breaks", "about": "These values are gathered from the members' own records, and the series may have further members that aren't given here. A pair of members is compared in the methods that have both. The methods disagree on it if two put it in opposite orders, each by more than any stated margin, and it's otherwise too close to tell if one is within that margin. Signs are counted likewise. A percentage is null where the mean size is within the margin. Agreement between methods doesn't show that they're right.", "quantities": [{"quantity": "the barrier from the lowest earlier minimum on the surface to the saddle, in eV", "methods_and_checks": ["Plane-wave PAW DFT on slabs in VASP 6.6.1, with no zero-point terms. A learned potential proposed the structures, r²SCAN+rVV10 converged them, and any other method is a single point on those. Where 17 saddles from the same search were set against experiments, mostly for small molecules on silicon and metals, r²SCAN+rVV10's energy from the gas was off by 0.38 eV on average (70% of their mean size), and too low in 16. Against seven measured activation energies of eliminations from silanes, halodisilanes and germanes in the gas, r²SCAN+rVV10 with zero-point terms was off by 0.18 eV on average (8%), and missed our mark on the changes between like reactions (0.28 eV off, or about 100% of their mean size). On those molecules ωB97M-V (7%) and CCSD(T) (5%) met our marks. The highest step of one atom's removal didn't predict the measured activation energies of eight whole etches of Si and SiO₂, and missed our mark. Three of those, all by halogens or their atoms, had a stage for which no path to a stable product was found, and the other five were off by 0.8 eV on average (about 80%). These checks, and any counts of repeated searches, are from calculations in our DFT code, another code. The quickest 26 of 28 steps that were searched afresh in both codes had the same sort of outcome, though in one a search found only a part of the path. Their r²SCAN+rVV10 barriers and other energies differed by a mean 0.018 eV (under 2%), and by at most 0.05 eV but for two reaction energies (0.13 and 0.28 eV), whose searches probably found different products. The other 2 weren't compared. RPBE has no dispersion term, so can put a state that dispersion binds, as it does a large adsorbed molecule, far too high. The methods' agreement is therefore also counted without it. A value “on a cluster” is a hybrid's on the slab, corrected to the named method on a cluster that is cut from it, and so isn't independent of that hybrid's."], "members": [{"member": "0, (*Ge)(*GeH)(*Si)SiF, bond to *Ge (a back bond)", "note": "Only a later part of the step has a saddle."}, {"member": "0, (*Ge)(*GeH)(*Si)SiF, bond to *Si (a back bond)", "note": "Its own record lists a doubt.", "r²SCAN+rVV10": 1.16, "HSE06-D3(BJ)": 1.29, "rev-vdW-DF2": 1.17, "RPBE": 1.51, "ωB97M-V on a cluster": 1.3}, {"member": "1, (*Ge)(*Si)SiF₂, bond to *Si (a back bond)", "note": "Its own record lists a doubt.", "r²SCAN+rVV10": 1.19, "HSE06-D3(BJ)": 1.36, "rev-vdW-DF2": 1.18, "RPBE": 1.42, "ωB97M-V on a cluster": 1.4}], "agreement": {"margin": 0.03, "all methods but RPBE and ωB97M-V on a cluster": {"on_each_member's_sign": {"agree": 2, "disagree": 0}, "on_each_pair's_order": {"agree": 0, "disagree": 0, "too_close_to_tell": 1}}, "all methods": {"on_each_member's_sign": {"agree": 2, "disagree": 0}, "on_each_pair's_order": {"agree": 0, "disagree": 1}}, "HSE06-D3(BJ) against r²SCAN+rVV10": {"on_each_member's_sign": {"agree": 2, "disagree": 0}, "on_each_pair's_order": {"agree": 0, "disagree": 0, "too_close_to_tell": 1}, "mean_difference": 0.15, "mean_absolute_difference_as_percent_of_the_mean_size": 12.8, "mean_absolute_difference_in_changes_between_members_as_percent_of_their_mean_size": 133.3}, "rev-vdW-DF2 against r²SCAN+rVV10": {"on_each_member's_sign": {"agree": 2, "disagree": 0}, "on_each_pair's_order": {"agree": 0, "disagree": 0, "too_close_to_tell": 1}, "mean_difference": 0.0, "mean_absolute_difference_as_percent_of_the_mean_size": 0.9, "mean_absolute_difference_in_changes_between_members_as_percent_of_their_mean_size": 66.7}, "RPBE against r²SCAN+rVV10": {"on_each_member's_sign": {"agree": 2, "disagree": 0}, "on_each_pair's_order": {"agree": 0, "disagree": 0, "too_close_to_tell": 1}, "mean_difference": 0.29, "mean_absolute_difference_as_percent_of_the_mean_size": 24.7, "mean_absolute_difference_in_changes_between_members_as_percent_of_their_mean_size": 400.0}, "ωB97M-V on a cluster against r²SCAN+rVV10": {"on_each_member's_sign": {"agree": 2, "disagree": 0}, "on_each_pair's_order": {"agree": 0, "disagree": 0, "too_close_to_tell": 1}, "mean_difference": 0.175, "mean_absolute_difference_as_percent_of_the_mean_size": 14.9, "mean_absolute_difference_in_changes_between_members_as_percent_of_their_mean_size": 233.3}}}, {"quantity": "the largest rise on the whole way from the reactants to the products, any desorption included, in eV", "methods_and_checks": ["Plane-wave PAW DFT on slabs in VASP 6.6.1, with no zero-point terms. A learned potential proposed the structures, r²SCAN+rVV10 converged them, and any other method is a single point on those. Where 17 saddles from the same search were set against experiments, mostly for small molecules on silicon and metals, r²SCAN+rVV10's energy from the gas was off by 0.38 eV on average (70% of their mean size), and too low in 16. Against seven measured activation energies of eliminations from silanes, halodisilanes and germanes in the gas, r²SCAN+rVV10 with zero-point terms was off by 0.18 eV on average (8%), and missed our mark on the changes between like reactions (0.28 eV off, or about 100% of their mean size). On those molecules ωB97M-V (7%) and CCSD(T) (5%) met our marks. The highest step of one atom's removal didn't predict the measured activation energies of eight whole etches of Si and SiO₂, and missed our mark. Three of those, all by halogens or their atoms, had a stage for which no path to a stable product was found, and the other five were off by 0.8 eV on average (about 80%). These checks, and any counts of repeated searches, are from calculations in our DFT code, another code. The quickest 26 of 28 steps that were searched afresh in both codes had the same sort of outcome, though in one a search found only a part of the path. Their r²SCAN+rVV10 barriers and other energies differed by a mean 0.018 eV (under 2%), and by at most 0.05 eV but for two reaction energies (0.13 and 0.28 eV), whose searches probably found different products. The other 2 weren't compared. RPBE has no dispersion term, so can put a state that dispersion binds, as it does a large adsorbed molecule, far too high. The methods' agreement is therefore also counted without it. A value “on a cluster” is a hybrid's on the slab, corrected to the named method on a cluster that is cut from it, and so isn't independent of that hybrid's."], "members": [{"member": "0, (*Ge)(*GeH)(*Si)SiF, bond to *Ge (a back bond)", "note": "Only a later part of the step has a saddle."}, {"member": "0, (*Ge)(*GeH)(*Si)SiF, bond to *Si (a back bond)", "note": "Its own record lists a doubt.", "r²SCAN+rVV10": 1.16, "HSE06-D3(BJ)": 1.29, "rev-vdW-DF2": 1.17, "RPBE": 1.51, "ωB97M-V on a cluster": 1.3}, {"member": "1, (*Ge)(*Si)SiF₂, bond to *Si (a back bond)", "note": "Its own record lists a doubt.", "r²SCAN+rVV10": 1.19, "HSE06-D3(BJ)": 1.36, "rev-vdW-DF2": 1.18, "RPBE": 1.42, "ωB97M-V on a cluster": 1.4}], "agreement": {"margin": 0.03, "all methods but RPBE and ωB97M-V on a cluster": {"on_each_member's_sign": {"agree": 2, "disagree": 0}, "on_each_pair's_order": {"agree": 0, "disagree": 0, "too_close_to_tell": 1}}, "all methods": {"on_each_member's_sign": {"agree": 2, "disagree": 0}, "on_each_pair's_order": {"agree": 0, "disagree": 1}}, "HSE06-D3(BJ) against r²SCAN+rVV10": {"on_each_member's_sign": {"agree": 2, "disagree": 0}, "on_each_pair's_order": {"agree": 0, "disagree": 0, "too_close_to_tell": 1}, "mean_difference": 0.15, "mean_absolute_difference_as_percent_of_the_mean_size": 12.8, "mean_absolute_difference_in_changes_between_members_as_percent_of_their_mean_size": 133.3}, "rev-vdW-DF2 against r²SCAN+rVV10": {"on_each_member's_sign": {"agree": 2, "disagree": 0}, "on_each_pair's_order": {"agree": 0, "disagree": 0, "too_close_to_tell": 1}, "mean_difference": 0.0, "mean_absolute_difference_as_percent_of_the_mean_size": 0.9, "mean_absolute_difference_in_changes_between_members_as_percent_of_their_mean_size": 66.7}, "RPBE against r²SCAN+rVV10": {"on_each_member's_sign": {"agree": 2, "disagree": 0}, "on_each_pair's_order": {"agree": 0, "disagree": 0, "too_close_to_tell": 1}, "mean_difference": 0.29, "mean_absolute_difference_as_percent_of_the_mean_size": 24.7, "mean_absolute_difference_in_changes_between_members_as_percent_of_their_mean_size": 400.0}, "ωB97M-V on a cluster against r²SCAN+rVV10": {"on_each_member's_sign": {"agree": 2, "disagree": 0}, "on_each_pair's_order": {"agree": 0, "disagree": 0, "too_close_to_tell": 1}, "mean_difference": 0.175, "mean_absolute_difference_as_percent_of_the_mean_size": 14.9, "mean_absolute_difference_in_changes_between_members_as_percent_of_their_mean_size": 233.3}}}, {"quantity": "the saddle's energy from the gas, in eV", "methods_and_checks": ["Plane-wave PAW DFT on slabs in VASP 6.6.1, with no zero-point terms. A learned potential proposed the structures, r²SCAN+rVV10 converged them, and any other method is a single point on those. Where 17 saddles from the same search were set against experiments, mostly for small molecules on silicon and metals, r²SCAN+rVV10's energy from the gas was off by 0.38 eV on average (70% of their mean size), and too low in 16. Against seven measured activation energies of eliminations from silanes, halodisilanes and germanes in the gas, r²SCAN+rVV10 with zero-point terms was off by 0.18 eV on average (8%), and missed our mark on the changes between like reactions (0.28 eV off, or about 100% of their mean size). On those molecules ωB97M-V (7%) and CCSD(T) (5%) met our marks. The highest step of one atom's removal didn't predict the measured activation energies of eight whole etches of Si and SiO₂, and missed our mark. Three of those, all by halogens or their atoms, had a stage for which no path to a stable product was found, and the other five were off by 0.8 eV on average (about 80%). These checks, and any counts of repeated searches, are from calculations in our DFT code, another code. The quickest 26 of 28 steps that were searched afresh in both codes had the same sort of outcome, though in one a search found only a part of the path. Their r²SCAN+rVV10 barriers and other energies differed by a mean 0.018 eV (under 2%), and by at most 0.05 eV but for two reaction energies (0.13 and 0.28 eV), whose searches probably found different products. The other 2 weren't compared. RPBE has no dispersion term, so can put a state that dispersion binds, as it does a large adsorbed molecule, far too high. The methods' agreement is therefore also counted without it. A value “on a cluster” is a hybrid's on the slab, corrected to the named method on a cluster that is cut from it, and so isn't independent of that hybrid's."], "members": [{"member": "0, (*Ge)(*GeH)(*Si)SiF, bond to *Ge (a back bond)", "note": "Only a later part of the step has a saddle."}, {"member": "0, (*Ge)(*GeH)(*Si)SiF, bond to *Si (a back bond)", "note": "Its own record lists a doubt.", "r²SCAN+rVV10": 0.23, "HSE06-D3(BJ)": 0.45, "rev-vdW-DF2": 0.29, "RPBE": 1.18, "ωB97M-V on a cluster": 0.49}, {"member": "1, (*Ge)(*Si)SiF₂, bond to *Si (a back bond)", "note": "Its own record lists a doubt.", "r²SCAN+rVV10": 0.32, "HSE06-D3(BJ)": 0.62, "rev-vdW-DF2": 0.42, "RPBE": 1.28, "ωB97M-V on a cluster": 0.68}], "agreement": {"margin": 0.03, "all methods but RPBE and ωB97M-V on a cluster": {"on_each_member's_sign": {"agree": 2, "disagree": 0}, "on_each_pair's_order": {"agree": 1, "disagree": 0}}, "all methods": {"on_each_member's_sign": {"agree": 2, "disagree": 0}, "on_each_pair's_order": {"agree": 1, "disagree": 0}}, "HSE06-D3(BJ) against r²SCAN+rVV10": {"on_each_member's_sign": {"agree": 2, "disagree": 0}, "on_each_pair's_order": {"agree": 1, "disagree": 0}, "mean_difference": 0.26, "mean_absolute_difference_as_percent_of_the_mean_size": 94.5, "mean_absolute_difference_in_changes_between_members_as_percent_of_their_mean_size": 88.9}, "rev-vdW-DF2 against r²SCAN+rVV10": {"on_each_member's_sign": {"agree": 2, "disagree": 0}, "on_each_pair's_order": {"agree": 1, "disagree": 0}, "mean_difference": 0.08, "mean_absolute_difference_as_percent_of_the_mean_size": 29.1, "mean_absolute_difference_in_changes_between_members_as_percent_of_their_mean_size": 44.4}, "RPBE against r²SCAN+rVV10": {"on_each_member's_sign": {"agree": 2, "disagree": 0}, "on_each_pair's_order": {"agree": 1, "disagree": 0}, "mean_difference": 0.955, "mean_absolute_difference_as_percent_of_the_mean_size": 347.3, "mean_absolute_difference_in_changes_between_members_as_percent_of_their_mean_size": 11.1}, "ωB97M-V on a cluster against r²SCAN+rVV10": {"on_each_member's_sign": {"agree": 2, "disagree": 0}, "on_each_pair's_order": {"agree": 1, "disagree": 0}, "mean_difference": 0.31, "mean_absolute_difference_as_percent_of_the_mean_size": 112.7, "mean_absolute_difference_in_changes_between_members_as_percent_of_their_mean_size": 111.1}}}, {"quantity": "the adsorption energy, in eV", "methods_and_checks": ["Plane-wave PAW DFT on slabs in VASP 6.6.1, with no zero-point terms. A learned potential proposed the structures, r²SCAN+rVV10 converged them, and any other method is a single point on those. Where 17 saddles from the same search were set against experiments, mostly for small molecules on silicon and metals, r²SCAN+rVV10's energy from the gas was off by 0.38 eV on average (70% of their mean size), and too low in 16. Against seven measured activation energies of eliminations from silanes, halodisilanes and germanes in the gas, r²SCAN+rVV10 with zero-point terms was off by 0.18 eV on average (8%), and missed our mark on the changes between like reactions (0.28 eV off, or about 100% of their mean size). On those molecules ωB97M-V (7%) and CCSD(T) (5%) met our marks. The highest step of one atom's removal didn't predict the measured activation energies of eight whole etches of Si and SiO₂, and missed our mark. Three of those, all by halogens or their atoms, had a stage for which no path to a stable product was found, and the other five were off by 0.8 eV on average (about 80%). These checks, and any counts of repeated searches, are from calculations in our DFT code, another code. The quickest 26 of 28 steps that were searched afresh in both codes had the same sort of outcome, though in one a search found only a part of the path. Their r²SCAN+rVV10 barriers and other energies differed by a mean 0.018 eV (under 2%), and by at most 0.05 eV but for two reaction energies (0.13 and 0.28 eV), whose searches probably found different products. The other 2 weren't compared. RPBE has no dispersion term, so can put a state that dispersion binds, as it does a large adsorbed molecule, far too high. The methods' agreement is therefore also counted without it. A value “on a cluster” is a hybrid's on the slab, corrected to the named method on a cluster that is cut from it, and so isn't independent of that hybrid's."], "members": [{"member": "0, (*Ge)(*GeH)(*Si)SiF, bond to *Ge (a back bond)", "note": "Its own record lists a doubt. Its path starts with one bond already parted, for which no saddle was located.", "r²SCAN+rVV10": -0.92, "HSE06-D3(BJ)": -0.82, "rev-vdW-DF2": -0.84, "RPBE": -0.26, "ωB97M-V on a cluster": -0.8}, {"member": "0, (*Ge)(*GeH)(*Si)SiF, bond to *Si (a back bond)", "note": "Its own record lists a doubt.", "r²SCAN+rVV10": -0.93, "HSE06-D3(BJ)": -0.84, "rev-vdW-DF2": -0.88, "RPBE": -0.33, "ωB97M-V on a cluster": -0.82}, {"member": "1, (*Ge)(*Si)SiF₂, bond to *Si (a back bond)", "note": "Its own record lists a doubt.", "r²SCAN+rVV10": -0.87, "HSE06-D3(BJ)": -0.74, "rev-vdW-DF2": -0.76, "RPBE": -0.14, "ωB97M-V on a cluster": -0.73}], "agreement": {"margin": 0.03, "all methods but RPBE and ωB97M-V on a cluster": {"on_each_member's_sign": {"agree": 3, "disagree": 0}, "on_each_pair's_order": {"agree": 2, "disagree": 0, "too_close_to_tell": 1}}, "all methods": {"on_each_member's_sign": {"agree": 3, "disagree": 0}, "on_each_pair's_order": {"agree": 2, "disagree": 0, "too_close_to_tell": 1}}, "HSE06-D3(BJ) against r²SCAN+rVV10": {"on_each_member's_sign": {"agree": 3, "disagree": 0}, "on_each_pair's_order": {"agree": 2, "disagree": 0, "too_close_to_tell": 1}, "mean_difference": 0.107, "mean_absolute_difference_as_percent_of_the_mean_size": 11.8, "mean_absolute_difference_in_changes_between_members_as_percent_of_their_mean_size": 66.7}, "rev-vdW-DF2 against r²SCAN+rVV10": {"on_each_member's_sign": {"agree": 3, "disagree": 0}, "on_each_pair's_order": {"agree": 2, "disagree": 0, "too_close_to_tell": 1}, "mean_difference": 0.08, "mean_absolute_difference_as_percent_of_the_mean_size": 8.8, "mean_absolute_difference_in_changes_between_members_as_percent_of_their_mean_size": 100.0}, "RPBE against r²SCAN+rVV10": {"on_each_member's_sign": {"agree": 3, "disagree": 0}, "on_each_pair's_order": {"agree": 2, "disagree": 0, "too_close_to_tell": 1}, "mean_difference": 0.663, "mean_absolute_difference_as_percent_of_the_mean_size": 73.2, "mean_absolute_difference_in_changes_between_members_as_percent_of_their_mean_size": 216.7}, "ωB97M-V on a cluster against r²SCAN+rVV10": {"on_each_member's_sign": {"agree": 3, "disagree": 0}, "on_each_pair's_order": {"agree": 2, "disagree": 0, "too_close_to_tell": 1}, "mean_difference": 0.123, "mean_absolute_difference_as_percent_of_the_mean_size": 13.6, "mean_absolute_difference_in_changes_between_members_as_percent_of_their_mean_size": 50.0}}}, {"quantity": "the reaction energy, in eV", "methods_and_checks": ["Plane-wave PAW DFT on slabs in VASP 6.6.1, with no zero-point terms. A learned potential proposed the structures, r²SCAN+rVV10 converged them, and any other method is a single point on those. Where 17 saddles from the same search were set against experiments, mostly for small molecules on silicon and metals, r²SCAN+rVV10's energy from the gas was off by 0.38 eV on average (70% of their mean size), and too low in 16. Against seven measured activation energies of eliminations from silanes, halodisilanes and germanes in the gas, r²SCAN+rVV10 with zero-point terms was off by 0.18 eV on average (8%), and missed our mark on the changes between like reactions (0.28 eV off, or about 100% of their mean size). On those molecules ωB97M-V (7%) and CCSD(T) (5%) met our marks. The highest step of one atom's removal didn't predict the measured activation energies of eight whole etches of Si and SiO₂, and missed our mark. Three of those, all by halogens or their atoms, had a stage for which no path to a stable product was found, and the other five were off by 0.8 eV on average (about 80%). These checks, and any counts of repeated searches, are from calculations in our DFT code, another code. The quickest 26 of 28 steps that were searched afresh in both codes had the same sort of outcome, though in one a search found only a part of the path. Their r²SCAN+rVV10 barriers and other energies differed by a mean 0.018 eV (under 2%), and by at most 0.05 eV but for two reaction energies (0.13 and 0.28 eV), whose searches probably found different products. The other 2 weren't compared. RPBE has no dispersion term, so can put a state that dispersion binds, as it does a large adsorbed molecule, far too high. The methods' agreement is therefore also counted without it. A value “on a cluster” is a hybrid's on the slab, corrected to the named method on a cluster that is cut from it, and so isn't independent of that hybrid's."], "members": [{"member": "0, (*Ge)(*GeH)(*Si)SiF, bond to *Ge (a back bond)", "note": "Its own record lists a doubt.", "r²SCAN+rVV10": -0.71, "HSE06-D3(BJ)": -0.5, "rev-vdW-DF2": -0.54, "RPBE": -0.17, "ωB97M-V on a cluster": -0.67}, {"member": "0, (*Ge)(*GeH)(*Si)SiF, bond to *Si (a back bond)", "note": "Its own record lists a doubt.", "r²SCAN+rVV10": -0.98, "HSE06-D3(BJ)": -0.75, "rev-vdW-DF2": -0.84, "RPBE": -0.49, "ωB97M-V on a cluster": -0.98}, {"member": "1, (*Ge)(*Si)SiF₂, bond to *Si (a back bond)", "note": "Its own record lists a doubt.", "r²SCAN+rVV10": -1.31, "HSE06-D3(BJ)": -1.09, "rev-vdW-DF2": -1.12, "RPBE": -0.81, "ωB97M-V on a cluster": -1.33}], "agreement": {"margin": 0.03, "all methods but RPBE and ωB97M-V on a cluster": {"on_each_member's_sign": {"agree": 3, "disagree": 0}, "on_each_pair's_order": {"agree": 3, "disagree": 0}}, "all methods": {"on_each_member's_sign": {"agree": 3, "disagree": 0}, "on_each_pair's_order": {"agree": 3, "disagree": 0}}, "HSE06-D3(BJ) against r²SCAN+rVV10": {"on_each_member's_sign": {"agree": 3, "disagree": 0}, "on_each_pair's_order": {"agree": 3, "disagree": 0}, "mean_difference": 0.22, "mean_absolute_difference_as_percent_of_the_mean_size": 22.0, "mean_absolute_difference_in_changes_between_members_as_percent_of_their_mean_size": 3.3}, "rev-vdW-DF2 against r²SCAN+rVV10": {"on_each_member's_sign": {"agree": 3, "disagree": 0}, "on_each_pair's_order": {"agree": 3, "disagree": 0}, "mean_difference": 0.167, "mean_absolute_difference_as_percent_of_the_mean_size": 16.7, "mean_absolute_difference_in_changes_between_members_as_percent_of_their_mean_size": 8.3}, "RPBE against r²SCAN+rVV10": {"on_each_member's_sign": {"agree": 3, "disagree": 0}, "on_each_pair's_order": {"agree": 3, "disagree": 0}, "mean_difference": 0.51, "mean_absolute_difference_as_percent_of_the_mean_size": 51.0, "mean_absolute_difference_in_changes_between_members_as_percent_of_their_mean_size": 8.3}, "ωB97M-V on a cluster against r²SCAN+rVV10": {"on_each_member's_sign": {"agree": 3, "disagree": 0}, "on_each_pair's_order": {"agree": 3, "disagree": 0}, "mean_difference": 0.00667, "mean_absolute_difference_as_percent_of_the_mean_size": 2.0, "mean_absolute_difference_in_changes_between_members_as_percent_of_their_mean_size": 10.0}}}]}